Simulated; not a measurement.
{"formula": "NaCaPuCl6", "space_group": "P-31c", "property": "relaxed structure and formation energy", "method": {"name": "r²SCAN+rVV10", "program": "dft", "known_error": "On compounds of Pa to Cm in our tests, with or without rVV10, it missed over 50 measured formation enthalpies by 0.07 to 0.08 eV per atom and 147 volumes by 2.2% on average."}, "notes": ["A learned potential took the relaxation's first steps, and DFT finished it. No distortion of lower symmetry was looked for, except any that an order of spins or orbitals brings, so the crystal may be unstable against one.", "The values with spin–orbit coupling rest on a further run, with no atom moved and the spins started along c. All the others leave it out. With Pa to Cm we haven't tested the coupling's effect on the formation energy against measurement, and it can differ much between functionals and between programs.", "The hull is built from a list of measured and predicted phases of these elements, in the same method. Most of those were relaxed by a learned potential and then loosely by DFT, which in a few left the potential's cell as it was.", "In our tests the cohesive energies of Th to Cm missed by up to 1 eV per atom.", "The density takes Pu's mass number as 244.", "The formation energy is relative to bcc Na, fcc Ca, distorted δ-Pu (not its usual form, antiferromagnetic in r²SCAN+rVV10, unlike the real metal) and Cl₂ molecules.", "Our list of phases has no other structure of this formula, so none was compared.", "A partly filled 5f shell has several states in r²SCAN, and a calculation can end in one that is up to 0.1 eV per atom above the lowest, with another gap and another ranking of the magnetic orders.", "The moments on plutonium are the spins alone, without the orbital moment, which opposes the spin and is usually as large or larger. The real moments on plutonium, and their order, may be quite different, or they may vanish. With five 5f electrons plutonium's real moment is about 1 μB at most, and with six it is zero, so a larger spin here doesn't mean a larger real moment.", "Plutonium has no stable isotope, so this crystal is radioactive.", "With spin–orbit coupling a gap in r²SCAN+rVV10 is usually too narrow, so it needn't be nearer the real one than the gap without.", "r²SCAN+rVV10 can choose the wrong magnetic order, or give one to a crystal that really has none."], "caution": "Some of these results are doubtful; see the notes after them.", "structure": {"cell": {"a": 6.993, "c": 11.846}, "sites": [["Na", "2b", 0, 0, 0], ["Ca", "2c", "1/3", "2/3", 0.25], ["Pu", "2d", "2/3", "1/3", 0.25], ["Cl", "12i", -0.0002, 0.3437, 0.626]], "relaxed_in": "r²SCAN+rVV10", "before_relaxation": {"source": "a calculated one from the Alexandria database", "space_group": "P-31c", "cell": {"a": 7.093, "c": 12.343}, "sites": [["Na", "2b", 0, 0, 0], ["Ca", "2c", "1/3", "2/3", 0.25], ["Pu", "2d", "2/3", "1/3", 0.25], ["Cl", "12i", 0.0024, 0.349, 0.6307]]}}, "values": {"formation_energy_eV_per_atom": -2.488, "energy_above_hull_meV_per_atom": 42, "cohesive_energy_eV_per_atom": 4.15, "band_gap_eV": 1.13, "gap_is_direct": true, "least_direct_gap_eV": 1.13, "density_g_per_cm3": 3.44, "volume_Å3_per_atom": 27.87, "magnetic_order": "ferromagnetic", "kind_of_order_is_decided_in_this_method": false, "net_moment_μB_per_formula_unit": 5.0, "formation_energy_with_spin_orbit_eV_per_atom": -2.477, "band_gap_with_spin_orbit_eV": 0.99, "dimensions_of_bonding": 3, "is_polar": false, "nearest_neighbours_Å": {"Ca–Cl": 2.72, "Pu–Cl": 2.73, "Na–Cl": 2.83}, "neighbours": {"Na": "6 Cl at 2.83 Å [NaCl₆ octahedron, angles 85 to 95°]", "Ca": "6 Cl at 2.72 Å [CaCl₆ octahedron, angles 84 to 94°]", "Pu": "6 Cl at 2.73 Å [PuCl₆ octahedron, angles 84 to 94°]", "Cl": "1 Ca at 2.72 Å, 1 Pu at 2.73 Å and 1 Na at 2.83 Å"}, "lowest_mixture_of_other_formulas": [{"formula": "PuCl3", "space_group": "P6_3/m", "share_of_atoms": 0.444, "formation_energy_eV_per_atom": -2.514, "structure_is_from": "the Materials Project"}, {"formula": "CaCl2", "space_group": "Pbca", "share_of_atoms": 0.333, "formation_energy_eV_per_atom": -2.808, "structure_is_by_analogy": true}, {"formula": "NaCl", "space_group": "Fm-3m", "share_of_atoms": 0.222, "formation_energy_eV_per_atom": -2.147, "structure_is_from": "the Materials Project"}], "energy_above_that_mixture_meV_per_atom": 42}, "notes_on_the_results": {"notes": ["The lowest orders that were compared lie within 1 meV per magnetic atom of each other, so in this method the crystal would order only below about 10 K, if at all, unless other pairs of spins couple more strongly.", "Through its 6 Cl, Na shares corners with 6 Ca and 6 Pu. Through its 6 Cl, Ca shares edges with 3 Pu, and corners with 6 Na. Through its 6 Cl, Pu shares edges with 3 Ca, and corners with 6 Na.", "The CaCl₂ in the mixture lies 10 meV per atom below a measured form, which is in space group Pnnm (COD 1011280).", "The magnetic order is undecided, since the lowest states are too close to rank with confidence.", "A distortion to a lower symmetry strains the crystal by up to 0.5% and shifts atoms by up to 0.01 Å, which is averaged out in the structure that is given.", "The band gap is direct, at L. Both edges of the gap belong to the majority spin. r²SCAN puts the filled 5f levels of plutonium too high and the empty ones too low, so the real gap may be much wider than r²SCAN's, as it was by 1.5 to 2 eV in our tests of three dioxides."]}, "run_times": {"relaxation_and_ground_state": ["The learned potential PET-OMat, first guess at the structure, which DFT may not use (18 atoms): 8 s on 4 vCPUs (AMD EPYC).", "r²SCAN+rVV10 single point (18 atoms, 32 k-points, spin-polarised): 2.0 min on 4 vCPUs (Intel Xeon).", "r²SCAN+rVV10 single point, 23 runs (spin-polarised): from 13 s (18 atoms, 48 k-points, light settings) to 3.2 min (36 atoms, 54 k-points) on 16 vCPUs, summing to 29 min.", "r²SCAN+rVV10 relaxation, 3 runs (spin-polarised): from 3.4 min (18 atoms, 75 k-points, 6 steps) to 8.0 min (36 atoms, 12 k-points, 6 steps) on 16 vCPUs (Intel Xeon), summing to 16 min.", "r²SCAN+rVV10 single point with band energies, 3 runs (18 atoms, spin-polarised): from 71 s (18 k-points, bands at 15 k-points) to 1.9 min (81 k-points, bands at 57 k-points) on 16 vCPUs, summing to 4.4 min.", "r²SCAN+rVV10+SOC single point with band energies, 2 runs (18 atoms, 18 k-points): 5.0 min (bands at 15 k-points) and 29 min (with a search for the band edges over many further k-points) on 16 vCPUs (Intel Xeon).", "Together these used 22 vCPU-hours."]}}